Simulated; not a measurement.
{"formula": "BaAgScF6", "space_group": "P-31c", "property": "orbital make-up of the electronic states", "method": {"name": "r²SCAN, with Löwdin's projections of the states", "program": "our DFT code", "known_error": "In our tests on 61 crystals, our DFT code and VASP agreed within 0.05 eV on a centre and 1 point on a share nine times in ten, but another choice of orbitals often changes a share by 10 to 60% of itself, and typically moves a centre by 0.1 eV, or by 0.3 for an early metal's d and 0.7 for a metal's p."}, "notes": ["Our DFT code projects the states on free atoms' orbitals, made orthogonal by Löwdin's method, and our own script averages over energy, so counts and shares are approximate.", "A shell's centre is the mean energy of the middle 80% of its filled states, over all its element's atoms, and its marks are the means around their 10% and 90% points. Its count includes its share of the bonds, so a formally empty shell has one too.", "What a shell has below the lowest energy that is counted, as in the 2s bands of N, O and F, is left out, so its count can be short.", "Energies are from the valence-band top, and states are counted down to −12 eV, or −17 for Ba 5p. A shell may have gaps between its marks, so its centre is a mean and needn't be a level. Weight in a distant band can pull a mark far out, and the centre too.", "The shares of the highest filled and the lowest empty state are means over any states that are degenerate with them. Those within 0.3 eV can differ, since a flatter band nearby can outweigh that state.", "The empty d shell of Ba is projected on for the shares, and not for the counts.", "The d shells of Ba and Sc are wide enough to take in part of the neighbours' states, so their weight in the filled states can be too high.", "These states are calculated without spin–orbit coupling, which would split Ba 5p.", "The remaining notes are on the crystal's structure and ground state.", "r²SCAN puts Cu's and Ag's filled d levels too high, so such a compound's gap is typically 1 to 2 eV too narrow, and can close."], "caution": "Some of these results are doubtful; see the notes after them.", "values": {"filled_shells": {"Ag 4d": {"electrons_per_atom": 10.0, "centre_eV": -0.59, "lower_mark_eV": -2.4, "upper_mark_eV": 0.0}, "Ba 5p": {"electrons_per_atom": 5.9, "centre_eV": -10.75, "lower_mark_eV": -10.8, "upper_mark_eV": -9.6}, "Sc 3d": {"electrons_per_atom": 1.0, "centre_eV": -4.28, "lower_mark_eV": -4.5, "upper_mark_eV": -3.7}, "F 2p": {"electrons_per_atom": 5.7, "centre_eV": -3.61, "lower_mark_eV": -4.5, "upper_mark_eV": -2.8}}, "shares_within_0.3_eV_of_the_valence_band_top_percent": {"Ag 4d": 81, "F 2p": 17, "the rest": 1}, "shares_within_0.3_eV_of_the_conduction_band_bottom_percent": {"F 2p": 4, "Sc 3d": 1, "the rest": 95}, "shares_of_the_highest_filled_state_percent": {"Ag 4d": 80, "F 2p": 19, "the rest": 1}, "shares_of_the_lowest_empty_state_percent": {"F 2p": 3, "the rest": 97}}, "structure": {"cell": {"a": 5.916, "c": 10.698}, "sites": [["Ag", "2c", "1/3", "2/3", 0.25], ["Ba", "2b", 0, 0, 0], ["Sc", "2d", "2/3", "1/3", 0.25], ["F", "12i", 0.0542, 0.3837, 0.6423]], "relaxed_in": "r²SCAN", "starting_structure": "a calculated one from the Alexandria database"}, "ground_state": {"method": "r²SCAN", "program": "our DFT code", "energy_above_hull_meV_per_atom": 68, "magnetic_order": "none"}, "notes_on_the_results": {"notes": ["The highest energy at which Ba 5p holds most of the states is −10.67 eV, and the next band begins 6.00 eV above that.", "The rest of the states lies in shells that aren't named, such as most elements' outer s, or in no orbital, as between the atoms. At the conduction-band bottom it is so large that the named shells are a poor description. Most metals' empty p shells aren't projected on, so their neighbours' counts and shares take in part of that weight."]}, "run_times": {"this_property": ["Our DFT code, r²SCAN single point with density of states, 2 runs (18 atoms, 75 k-points, 726-point k-mesh for the density of states): 19 to 20 s each on 16 vCPUs (AMD EPYC).", "Of these, the runs added for the analysis of the shells (methods run: r²SCAN) used 5.1 vCPU-minutes.", "Of these, the runs added for the analysis of the band edges (methods run: r²SCAN) used 5.3 vCPU-minutes.", "A calculation may also rest on runs that weren't added for it."]}}